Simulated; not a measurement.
{"formula": "Mg2SnBi", "space_group": "P1", "property": "orbital make-up of the electronic states", "method": {"name": "r²SCAN+rVV10, with Löwdin's projections of the states", "program": "our DFT code", "known_error": "In our tests on 61 crystals, our DFT code and VASP agreed within 0.05 eV on a centre and 1 point on a share nine times in ten, but another choice of orbitals often changes a share by 10 to 60% of itself, and typically moves a centre by 0.1 eV, or by 0.3 for an early metal's d and 0.7 for a metal's p."}, "notes": ["Our DFT code projects the states on free atoms' orbitals, made orthogonal by Löwdin's method, and our own script averages over energy, so counts and shares are approximate.", "A shell's centre is the mean energy of the middle 80% of its filled states, over all its element's atoms, and its marks are the means around their 10% and 90% points. Its count includes its share of the bonds, so a formally empty shell has one too.", "Energies are from the Fermi level, and states are counted down to −17 eV. A shell may have gaps between its marks, so its centre is a mean and needn't be a level. Weight in a distant band can pull a mark far out, and the centre too.", "Densities of states are of both spins, and are converged to about 5%, except beside narrow peaks and in dips. Those at the Fermi level are averaged over about 0.1 eV, so beside a steep edge they take in its tail.", "The rest of the states lies in shells that aren't named, such as most elements' outer s, or in no orbital, as between the atoms. Most metals' empty p shells aren't projected on, so their neighbours' counts and shares take in part of that weight.", "These states are calculated without spin–orbit coupling, which would split Bi 6p and Sn 5p."], "structure": {"cell": {"a": 4.613, "b": 5.481, "c": 9.361, "alpha": 83.04, "beta": 77.5, "gamma": 82.68}, "sites": [["Mg", "1a", 0, 0, 0], ["Mg", "1a", 0.1602, 0.4349, 0.1949], ["Mg", "1a", 0.351, 0.4854, 0.7923], ["Mg", "1a", 0.7058, 0.7362, 0.4553], ["Sn", "1a", 0.3484, 0.0064, 0.6932], ["Sn", "1a", 0.8993, 0.2218, 0.5286], ["Bi", "1a", 0.2682, 0.9136, 0.272], ["Bi", "1a", 0.7478, 0.5288, 0.9941]], "relaxed_in": "r²SCAN+rVV10", "starting_structure": "a calculated one from the Alexandria database"}, "values": {"filled_shells": {"Sn 5s": {"electrons_per_atom": 1.6, "centre_eV": -7.57, "lower_mark_eV": -9.3, "upper_mark_eV": -3.6}, "Sn 5p": {"electrons_per_atom": 3.3, "centre_eV": -2.67, "lower_mark_eV": -6.1, "upper_mark_eV": -1.0}, "Bi 6s": {"electrons_per_atom": 1.9, "centre_eV": -11.29, "lower_mark_eV": -11.9, "upper_mark_eV": -8.0}, "Bi 6p": {"electrons_per_atom": 4.5, "centre_eV": -2.7, "lower_mark_eV": -4.7, "upper_mark_eV": -1.1}}, "states_at_the_fermi_level_per_eV_per_atom": 0.053, "mean_states_per_eV_per_atom_in_ranges_from_the_fermi_level": {"−1.5 to 0 eV": 0.33, "−0.3 to 0 eV": 0.051, "0 to 0.3 eV": 0.12, "0 to 1.5 eV": 0.35}, "shares_at_the_fermi_level_percent": {"Bi 6p": 36, "Sn 5p": 30, "Sn 5s": 6, "Bi 6s": 3, "the rest": 24}, "states_at_the_fermi_level_per_eV_per_atom_of_its_element": {"Sn 5s": 0.013, "Sn 5p": 0.064, "Bi 6s": 0.005, "Bi 6p": 0.077}}, "ground_state": {"method": "r²SCAN+rVV10", "program": "our DFT code", "energy_above_hull_meV_per_atom": 93, "magnetic_order": "none"}, "notes_on_the_results": {"notes": ["Within 1.5 eV of the Fermi level the density of states, per eV and atom and averaged over about 0.1 eV, is highest (0.64) at the lower end of that range. Within 1.5 eV of the Fermi level it is lowest (0.040) at −0.05 eV."]}, "run_times": {"this_property": ["Our DFT code, r²SCAN+rVV10 single point with density of states (8 atoms, 224 k-points, 1,440-point k-mesh for the density of states): 85 s on 16 vCPUs (AMD EPYC)."]}}